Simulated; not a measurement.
{"material": "amorphous SiO₂/largely crystalline HfO₂ with an oxide layer of 75% Nb and 25% Be", "family": "dipole layers between amorphous silica and largely crystalline hafnia", "design": {"dopant": "Nb", "codopant": "Be", "share": 25}, "added_cations_1e14_per_cm2": {"Be": 1.81, "Nb": 5.44}, "method": "Learned potentials made this structure. NEP89 quenched the two films, and PET-MAD relaxed them, and then, with every mass set to 25 u, melted the middle of the stack at 5000 K, held it at 3200 K for 4.5 ps, cooled it to 1400 K in 9 ps and then to 100 K, and relaxed it. r²SCAN at 500 eV (PAW, Γ point, dipole correction) then relaxed it for up to 12 steps, towards 0.12 eV/Å. Atoms tagged 0 stayed where the potentials put them, and those tagged 2 moved as one body. The undoped stacks' and crystalline oxides' values were calculated beforehand in the DFT code, with the same PAW files. A threshold shift is the vacuum step of a blank, which is the same stack with a layer of HfO₂, less this stack's.", "check_against_measurements": "This method missed its check: for six elements, differences between mean shifts were 0.32 V off, where 0.25 was allowed and predicting no change gives 0.44. That supports a large change's direction, and not its size. The other quantities are unchecked. No measured shift was compared for Be. No measured shift was compared for Nb.", "limits": "There is no silicon channel, gate metal or fixed charge, and the layer was put at the interface by hand. The potentials have no explicit long-range electrostatics. PET-MAD's energies favour large dipoles more than r²SCAN's do, so it probably exaggerates differences between layers. The slab's free faces can set its gap. The melt's height is fixed by an assumed volume for each oxide, which the added thickness mostly repeats.", "note": "This is one small glass. Its step scatters from glass to glass by 0.6 to 1.2 V, depending on the layer, so only the mean of many is a prediction. A state's shares are as the DFT code divides it among the atoms, and another division would give other shares.", "zero_of_the_shifts": "The blank only adds HfO₂ to HfO₂, which should shift nothing, yet its vacuum step lies 0.26 ± 0.05 V from that of the stack with no layer, for an unknown cause. So the zero of these shifts is unsure by about that much, and those from the blank were mostly more negative than the measured ones. This layer's mean shift is negative from the blank and positive from the stack with no layer, so the calculation doesn't show which way it moves a threshold.", "threshold_shift_of_all_cells_V": {"mean": -0.161, "standard_error": 0.064, "cells": 128, "mean_from_the_stack_with_no_layer": 0.104}, "r2SCAN": {"vacuum_step_hafnia_less_silica_eV": -0.99, "slab_gap_eV": 3.368, "highest_filled_state_shares": {"Si": 0.0, "O": 0.95, "Hf": 0.03, "Nb": 0.01, "Be": 0.0}, "lowest_empty_state_shares": {"Si": 0.01, "O": 0.33, "Hf": 0.05, "Nb": 0.61, "Be": 0.0}, "threshold_shift_V": -0.985, "largest_force_left_eV_per_angstrom": 0.105, "dopants": {"Be": {"effective_coordination_number": 2.77, "oxygen_bond_angstrom": 1.528, "share_of_its_oxygens_on_Si": 0.83, "share_of_its_oxygens_on_Hf": 0.0}, "Nb": {"effective_coordination_number": 5.33, "oxygen_bond_angstrom": 1.968, "share_of_its_oxygens_on_Si": 0.23, "share_of_its_oxygens_on_Hf": 0.87}}, "Si_O_Si_bridges": 41, "oxygens_on_one_Si": 14, "O_O_bonds": 0}, "structure_from_the_learned_potentials": {"cell_angstrom": [10.5, 10.5, 29.0], "elements": "Si Si O O O Si O Si Si O O Si O O Si O O O O O O Si O O Si Si Si Si O O O Si O O O O Si O Si O O O O O Si O O O Si O O Si O Si O O Si O O O Si O Si O O O O O Si O Si O O O O Hf O Hf O Hf O O Hf O Hf Hf O O Hf O O O Hf O Hf O Hf O O O Hf O Hf O Hf Hf O Hf O O O O O O O O O O O O Hf O O O O Hf Hf O O Hf O O O Hf Hf Hf O Hf O O Hf O O O Nb O O O O O O O O Nb O O Nb Nb Nb Be O O O Be O O Nb O O", "tags": "0110110001000111101101101011110110011101111111001001001110100000110001002121111122221222211212122111112211122121112121212212121212222122211122111111111111111111111111111", "positions_angstrom": [[5.265, 9.789, 6.132], [7.545, 5.785, 9.216], [3.818, 4.518, 18.473], [4.364, 3.748, 6.537], [8.639, 5.224, 10.334], [1.229, 7.076, 14.462], [2.082, 4.79, 7.187], [4.171, 7.804, 8.145], [0.012, 1.104, 6.859], [2.808, 9.446, 11.665], [4.382, 6.175, 7.865], [0.307, 8.926, 5.867], [2.952, 1.602, 7.342], [5.532, 1.823, 20.017], [8.851, 7.096, 15.373], [3.116, 2.067, 14.492], [6.739, 9.457, 10.159], [5.263, 8.869, 7.509], [9.815, 2.806, 10.624], [1.671, 1.303, 12.448], [6.665, 4.502, 8.657], [3.588, 8.128, 11.256], [1.804, 2.942, 9.051], [0.81, 10.486, 5.97], [4.589, 1.727, 13.862], [8.231, 9.89, 6.104], [2.023, 5.55, 11.882], [8.245, 9.289, 10.65], [1.409, 5.988, 13.281], [2.617, 6.87, 11.132], [0.596, 0.721, 8.357], [8.617, 1.836, 11.121], [9.275, 5.785, 16.182], [3.448, 6.298, 5.496], [4.139, 8.991, 5.206], [8.077, 8.301, 12.018], [2.876, 0.576, 11.625], [7.326, 2.272, 10.228], [2.056, 1.378, 8.675], [3.296, 4.57, 12.095], [9.233, 8.408, 9.687], [7.623, 10.178, 17.899], [6.556, 6.806, 9.959], [5.818, 5.569, 12.911], [10.025, 4.363, 10.228], [4.262, 1.03, 12.381], [1.498, 8.148, 5.076], [10.365, 4.466, 8.664], [1.584, 1.654, 14.08], [6.758, 9.815, 5.445], [2.825, 8.132, 7.287], [6.186, 3.221, 9.564], [8.307, 6.558, 7.956], [2.994, 7.885, 5.679], [4.282, 8.219, 9.715], [2.797, 0.801, 9.998], [4.895, 4.346, 12.272], [8.932, 0.849, 6.496], [0.443, 2.886, 14.391], [9.318, 9.075, 5.178], [3.603, 5.219, 6.757], [0.397, 2.699, 6.748], [4.455, 2.186, 7.143], [5.073, 0.924, 6.306], [5.372, 3.829, 10.83], [0.789, 4.939, 11.056], [5.297, 2.321, 8.542], [10.45, 8.149, 7.286], [1.056, 3.74, 7.857], [8.906, 0.242, 10.941], [9.045, 8.014, 8.115], [8.076, 9.159, 7.537], [2.009, 5.613, 23.864], [2.043, 9.188, 16.753], [9.004, 5.613, 23.861], [0.246, 0.706, 19.833], [5.621, 9.847, 20.278], [3.865, 0.423, 19.789], [10.129, 7.446, 14.445], [7.225, 0.586, 19.717], [8.998, 2.803, 23.92], [2.003, 0.362, 23.87], [0.256, 1.654, 23.498], [0.259, 0.401, 21.915], [6.043, 4.916, 15.055], [9.011, 9.492, 22.401], [9.009, 0.364, 23.872], [0.255, 3.127, 22.112], [3.756, 6.902, 23.496], [8.881, 9.724, 20.212], [2.121, 1.662, 20.132], [5.506, 8.052, 23.924], [7.149, 5.98, 19.779], [5.502, 0.362, 23.857], [8.923, 8.598, 18.422], [7.264, 0.395, 21.914], [2.007, 4.24, 22.393], [3.267, 6.861, 17.828], [0.192, 4.658, 18.215], [7.043, 7.581, 18.353], [3.52, 5.948, 19.882], [3.864, 1.977, 18.307], [9.002, 4.238, 22.395], [7.242, 5.649, 21.914], [0.138, 5.981, 19.775], [2.132, 3.086, 18.724], [7.516, 6.546, 14.486], [5.499, 4.242, 22.397], [2.009, 2.805, 23.921], [9.035, 4.519, 20.227], [2.006, 8.055, 23.922], [4.99, 7.966, 12.056], [9.364, 3.084, 16.47], [1.943, 4.476, 20.247], [7.261, 8.373, 22.111], [8.913, 7.052, 19.894], [5.502, 5.61, 23.875], [5.372, 9.256, 16.729], [3.744, 0.393, 21.909], [6.503, 8.909, 14.17], [5.507, 9.484, 22.393], [5.499, 2.803, 23.921], [8.917, 1.779, 19.975], [3.758, 8.369, 22.104], [8.417, 8.427, 16.204], [3.751, 1.653, 23.49], [0.306, 4.475, 16.215], [3.754, 3.117, 22.096], [5.57, 4.41, 20.244], [7.256, 6.902, 23.498], [0.259, 8.373, 22.101], [0.261, 5.65, 21.909], [7.249, 3.123, 22.102], [8.931, 3.239, 18.556], [0.259, 6.906, 23.492], [2.008, 9.491, 22.395], [3.761, 5.646, 21.912], [6.916, 10.112, 15.826], [7.112, 2.183, 18.174], [1.594, 6.103, 15.772], [7.252, 1.656, 23.492], [9.012, 8.053, 23.924], [5.165, 3.861, 16.558], [1.901, 9.749, 20.171], [8.905, 2.406, 14.595], [5.617, 0.941, 14.821], [7.572, 3.666, 14.71], [0.21, 7.404, 18.193], [5.204, 3.242, 13.473], [1.119, 0.388, 14.899], [2.198, 3.797, 16.686], [0.336, 2.194, 18.441], [7.218, 4.61, 18.337], [3.491, 5.28, 16.529], [8.453, 0.783, 15.22], [0.144, 9.858, 18.351], [6.651, 7.592, 12.974], [5.168, 7.85, 17.872], [5.543, 3.229, 18.629], [1.756, 9.565, 15.273], [5.367, 6.413, 16.571], [5.245, 6.934, 19.764], [4.012, 5.303, 14.787], [5.978, 8.194, 10.006], [8.554, 2.098, 12.724], [2.078, 8.393, 14.327], [1.77, 8.622, 18.435], [1.899, 7.084, 20.011], [3.76, 9.12, 18.722]]}, "structure_after_r2SCAN": {"cell_angstrom": [10.5, 10.5, 29.0], "elements": "Si Si O O O Si O Si Si O O Si O O Si O O O O O O Si O O Si Si Si Si O O O Si O O O O Si O Si O O O O O Si O O O Si O O Si O Si O O Si O O O Si O Si O O O O O Si O Si O O O O Hf O Hf O Hf O O Hf O Hf Hf O O Hf O O O Hf O Hf O Hf O O O Hf O Hf O Hf Hf O Hf O O O O O O O O O O O O Hf O O O O Hf Hf O O Hf O O O Hf Hf Hf O Hf O O Hf O O O Nb O O O O O O O O Nb O O Nb Nb Nb Be O O O Be O O Nb O O", "tags": "0110110001000111101101101011110110011101111111001001001110100000110001002121111122221222211212122111112211122121112121212212121212222122211122111111111111111111111111111", "positions_angstrom": [[5.265, 9.789, 6.132], [7.529, 5.79, 9.21], [3.472, 4.295, 18.368], [4.364, 3.748, 6.537], [8.6, 5.193, 10.325], [1.052, 6.926, 14.414], [2.082, 4.79, 7.187], [4.171, 7.804, 8.145], [0.012, 1.104, 6.859], [2.692, 9.369, 11.634], [4.382, 6.175, 7.865], [0.307, 8.926, 5.867], [2.952, 1.602, 7.342], [5.169, 1.592, 19.895], [8.667, 6.951, 15.316], [2.883, 1.99, 14.422], [6.697, 9.425, 10.153], [5.263, 8.869, 7.509], [9.775, 2.758, 10.599], [1.502, 1.203, 12.362], [6.665, 4.502, 8.657], [3.5, 8.07, 11.229], [1.811, 2.942, 9.047], [0.81, 10.486, 5.97], [4.372, 1.644, 13.848], [8.231, 9.89, 6.104], [1.946, 5.473, 11.849], [8.198, 9.243, 10.659], [1.281, 5.855, 13.237], [2.553, 6.799, 11.125], [0.596, 0.721, 8.357], [8.568, 1.784, 11.064], [9.033, 5.612, 16.1], [3.448, 6.298, 5.496], [4.139, 8.991, 5.206], [8.005, 8.26, 12.027], [2.75, 0.499, 11.592], [7.313, 2.234, 10.146], [2.056, 1.378, 8.675], [3.191, 4.459, 12.008], [9.204, 8.379, 9.694], [7.29, 9.974, 17.81], [6.528, 6.791, 9.969], [5.646, 5.48, 12.898], [9.969, 4.315, 10.207], [4.113, 0.947, 12.368], [1.498, 8.148, 5.076], [10.365, 4.466, 8.664], [1.369, 1.531, 13.994], [6.758, 9.815, 5.445], [2.825, 8.132, 7.287], [6.182, 3.217, 9.547], [8.307, 6.558, 7.956], [2.994, 7.885, 5.679], [4.219, 8.208, 9.706], [2.772, 0.754, 9.978], [4.777, 4.246, 12.235], [8.932, 0.849, 6.496], [0.198, 2.719, 14.321], [9.318, 9.075, 5.178], [3.603, 5.219, 6.757], [0.397, 2.699, 6.748], [4.455, 2.186, 7.143], [5.073, 0.924, 6.306], [5.349, 3.769, 10.819], [0.724, 4.883, 11.02], [5.297, 2.321, 8.542], [10.45, 8.149, 7.286], [1.056, 3.74, 7.857], [8.876, 0.196, 10.914], [9.045, 8.014, 8.115], [8.076, 9.159, 7.537], [1.63, 5.366, 23.741], [1.684, 9.005, 16.666], [8.626, 5.366, 23.737], [-0.123, 0.481, 19.721], [5.262, 9.605, 20.136], [3.508, 0.215, 19.666], [9.956, 7.312, 14.404], [6.866, 0.365, 19.618], [8.619, 2.557, 23.797], [1.625, 0.116, 23.747], [-0.123, 1.408, 23.375], [-0.119, 0.154, 21.791], [5.804, 4.778, 15.03], [8.633, 9.245, 22.277], [8.631, 0.117, 23.748], [-0.124, 2.88, 21.988], [3.378, 6.656, 23.373], [8.522, 9.503, 20.11], [1.77, 1.431, 20.004], [5.128, 7.806, 23.8], [6.808, 5.753, 19.659], [5.124, 0.116, 23.733], [8.581, 8.361, 18.339], [6.886, 0.149, 21.79], [1.629, 3.994, 22.269], [2.963, 6.654, 17.722], [-0.1, 4.43, 18.111], [6.712, 7.363, 18.269], [3.17, 5.725, 19.771], [3.517, 1.754, 18.176], [8.624, 3.991, 22.271], [6.864, 5.402, 21.791], [-0.204, 5.748, 19.669], [1.778, 2.862, 18.607], [7.362, 6.413, 14.4], [5.121, 3.996, 22.273], [1.63, 2.558, 23.798], [8.676, 4.291, 20.096], [1.628, 7.808, 23.799], [4.928, 7.908, 11.974], [9.099, 2.889, 16.382], [1.592, 4.248, 20.132], [6.883, 8.126, 21.988], [8.575, 6.818, 19.804], [5.123, 5.364, 23.751], [5.063, 9.024, 16.612], [3.366, 0.147, 21.786], [6.327, 8.777, 14.122], [5.129, 9.238, 22.27], [5.121, 2.556, 23.798], [8.553, 1.562, 19.86], [3.379, 8.123, 21.98], [8.184, 8.249, 16.157], [3.373, 1.407, 23.367], [0.034, 4.288, 16.114], [3.375, 2.87, 21.972], [5.227, 4.166, 20.108], [6.877, 6.656, 23.375], [-0.119, 8.126, 21.978], [-0.117, 5.404, 21.786], [6.871, 2.876, 21.978], [8.586, 3.013, 18.443], [-0.119, 6.66, 23.369], [1.63, 9.244, 22.271], [3.382, 5.4, 21.789], [6.626, 9.972, 15.792], [6.76, 1.959, 18.042], [1.345, 5.926, 15.718], [6.874, 1.41, 23.369], [8.633, 7.806, 23.8], [4.853, 3.641, 16.452], [1.524, 9.516, 20.056], [8.642, 2.243, 14.533], [5.351, 0.829, 14.828], [7.311, 3.51, 14.69], [-0.14, 7.174, 18.088], [5.017, 3.141, 13.448], [0.948, 0.232, 14.78], [1.902, 3.59, 16.573], [-0.018, 1.962, 18.338], [6.876, 4.396, 18.196], [3.202, 5.074, 16.426], [8.163, 0.603, 15.095], [-0.224, 9.637, 18.243], [6.562, 7.482, 12.925], [4.828, 7.664, 17.804], [5.196, 3.007, 18.497], [1.541, 9.403, 15.178], [5.093, 6.191, 16.532], [4.901, 6.702, 19.676], [3.764, 5.16, 14.704], [5.912, 8.167, 10.078], [8.375, 2.048, 12.648], [1.927, 8.225, 14.272], [1.399, 8.411, 18.332], [1.552, 6.86, 19.894], [3.389, 8.916, 18.608]]}, "run_times": ["melt and quench of 2 cells with the learned potential PET-MAD, 64 runs (169 atoms): 3,645 to 6,798 s each on 4 vCPUs (AMD EPYC).", "r²SCAN relaxation, 128 runs (169 atoms): 113 to 1,267 s each on 16 vCPUs (AMD EPYC, Intel Xeon).", "HSE06 single point, 4 runs (169 atoms): 490 to 841 s each on 16 vCPUs (AMD EPYC, Intel Xeon)."]}